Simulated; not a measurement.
{"formula": "BaNd2CoS5", "space_group": "I4/mcm", "property": "phonon spectrum", "method": {"name": "harmonic phonons by finite displacements in r²SCAN", "program": "Our DFT code for the forces and phonopy 4.13 for the interpolation, with our own scripts for the force constants and sums", "known_error": "In our tests of r²SCAN on magnetic insulators, mostly with a U, the highest optical frequency at Γ, without any longitudinal shift, was typically 1% from the measured one and at worst 35% (17 crystals), and the entropy, which lacks the spins' part, up to 22% too low (4)."}, "notes": ["The force constants are from frozen waves at 4 distinct wavevectors, on a superlattice that is at least 15 Å across.", "The LO–TO splitting is from Born charges and ε∞ found by perturbation theory in our DFT code with PBEsol+U, on the crystal as relaxed in PBEsol+U, with a U of 3.32 eV on Co, so the longitudinal modes and the highest frequency are less sure than the rest.", "The optical frequencies at Γ are without the shift of the longitudinal modes.", "The sums over the modes are given whether or not the crystal survives to each temperature, and leave out anharmonicity, thermal expansion and the spins' part.", "The sums also lack the part of the 4f electrons that are held in the core.", "An instability between the calculated wavevectors could be missed, as could a weak one to a uniform strain.", "The Debye temperature is that of a Debye spectrum with the same mean frequency, and can lie far from the usual one, which rests on the sound waves.", "The dispersion's lines are in the reciprocal axes of the conventional cell, and run from Γ up to the wave that doubles the primitive cell. A point with * is interpolated, which is least sure for the lowest branches, and can make a real mode imaginary. At ζ = 0 the longitudinal modes have their shift for that direction.", "Wavevectors q are in the reciprocal axes of the conventional cell.", "Our tests of these vibrations against measurement had no crystal with a partly filled 4f shell in the core.", "The remaining notes are on the crystal's structure and ground state.", "Nd is calculated as trivalent, with its 4f electrons held in the core, so their moment and levels are left out. Its PAW file is pslibrary's, regenerated with an added f projector that was set by agreement with VASP.", "r²SCAN can choose the wrong magnetic order, or give one to a crystal that really has none."], "caution": "The crystal's structure or ground state is in some doubt; see the notes after the results.", "structure": {"cell": {"a": 7.869, "c": 13.562}, "sites": [["Ba", "4a", 0, 0, 0.25], ["Nd", "8h", 0.163, 0.663, 0], ["Co", "4b", 0, 0.5, 0.25], ["S", "4c", 0, 0, 0], ["S", "16l", 0.1464, 0.6464, 0.3647]], "relaxed_in": "r²SCAN", "starting_structure": "a measured one from the Crystallography Open Database"}, "values": {"has_imaginary_modes": false, "highest_frequency_cm-1": 402, "optical_frequencies_at_gamma_cm-1": [66, 66, 66, 75, 75, 80, 80, 82, 82, 89, 98, 98, 103, 123, 123, 124, 126, 129, 130, 132, 132, 144, 144, 150, 150, 153, 153, 156, 165, 165, 168, 176, 179, 179, 193, 204, 217, 217, 218, 224, 229, 255, 255, 337, 337, 360, 363, 363, 371, 372, 386], "highest_longitudinal_frequency_at_gamma_cm-1": 398, "frequencies_at_zone_boundary_cm-1": {"q = (0, 0, 1)": [51, 51, 64, 64, 68, 71, 71, 82, 83, 85, 87, 87, 88, 99, 99, 99, 109, 109, 123, 126, 126, 127, 134, 139, 139, 143, 145, 145, 154, 163, 165, 165, 167, 176, 179, 190, 190, 200, 207, 208, 214, 217, 217, 233, 258, 258, 337, 337, 362, 362, 367, 373, 379, 402], "q = (1/2, 0, 1/2)": [52, 52, 60, 60, 71, 71, 78, 78, 83, 83, 86, 86, 94, 94, 99, 99, 115, 115, 119, 119, 125, 125, 132, 132, 147, 147, 147, 147, 151, 151, 164, 164, 174, 174, 183, 183, 191, 191, 213, 213, 216, 216, 243, 243, 251, 251, 336, 336, 362, 362, 373, 373, 384, 384], "q = (1/2, 1/2, 0)": [60, 62, 63, 64, 66, 68, 71, 73, 78, 78, 83, 83, 86, 106, 114, 115, 115, 117, 118, 118, 118, 124, 125, 129, 133, 139, 145, 149, 155, 160, 163, 168, 170, 178, 183, 186, 188, 203, 204, 209, 217, 218, 237, 237, 251, 266, 335, 335, 361, 362, 365, 370, 376, 396]}, "dispersion_cm-1": {"(ζ, 0, 0)": {"ζ = 0": [0, 0, 0, 66, 66, 66, 75, 76, 80, 80, 82, 82, 89, 98, 98, 103, 123, 123, 124, 126, 129, 130, 132, 136, 144, 150, 150, 153, 153, 156, 162, 165, 168, 176, 179, 179, 185, 193, 204, 217, 218, 224, 229, 249, 255, 258, 337, 337, 360, 363, 371, 372, 375, 386], "ζ = 1/2*": [49, 53, 59, 68, 69, 71, 76, 80, 82, 82, 86, 87, 93, 94, 96, 102, 107, 115, 118, 122, 123, 128, 128, 137, 144, 145, 146, 148, 156, 157, 160, 167, 168, 171, 188, 188, 189, 193, 204, 214, 218, 218, 241, 244, 246, 258, 336, 336, 365, 366, 366, 370, 378, 391], "ζ = 1": [51, 51, 64, 64, 68, 71, 71, 82, 83, 85, 87, 87, 88, 99, 99, 99, 109, 109, 123, 126, 126, 127, 134, 139, 139, 143, 145, 145, 154, 163, 165, 165, 167, 176, 179, 190, 190, 200, 207, 208, 214, 217, 217, 233, 258, 258, 337, 337, 362, 362, 367, 373, 379, 402]}, "(ζ, ζ, 0)": {"ζ = 0": [0, 0, 0, 66, 66, 66, 75, 76, 80, 80, 82, 82, 89, 98, 98, 103, 123, 123, 124, 126, 129, 130, 132, 136, 144, 150, 150, 153, 153, 156, 162, 165, 168, 176, 179, 179, 185, 193, 204, 217, 218, 224, 229, 249, 255, 258, 337, 337, 360, 363, 371, 372, 375, 386], "ζ = 1/4*": [34, 38, 64, 64, 66, 67, 73, 75, 82, 82, 84, 88, 92, 94, 95, 112, 113, 118, 122, 123, 124, 127, 132, 132, 136, 138, 141, 152, 155, 163, 165, 169, 174, 177, 179, 182, 188, 201, 204, 214, 218, 222, 229, 247, 252, 262, 336, 336, 362, 363, 366, 371, 376, 391], "ζ = 1/2": [60, 62, 63, 64, 66, 68, 71, 73, 78, 78, 83, 83, 86, 106, 114, 115, 115, 117, 118, 118, 118, 124, 125, 129, 133, 139, 145, 149, 155, 160, 163, 168, 170, 178, 183, 186, 188, 203, 204, 209, 217, 218, 237, 237, 251, 266, 335, 335, 361, 362, 365, 370, 376, 396]}, "(0, 0, ζ)": {"ζ = 0": [0, 0, 0, 66, 66, 66, 75, 75, 80, 80, 82, 89, 91, 98, 98, 103, 123, 123, 124, 126, 129, 130, 132, 132, 144, 144, 150, 152, 153, 153, 156, 165, 165, 176, 179, 179, 193, 202, 217, 217, 218, 219, 224, 229, 255, 255, 337, 337, 360, 363, 363, 371, 386, 398], "ζ = 1/2*": [32, 32, 57, 67, 69, 69, 71, 71, 82, 82, 82, 88, 92, 94, 99, 99, 116, 116, 125, 127, 128, 130, 130, 139, 139, 140, 148, 154, 154, 158, 160, 160, 165, 175, 186, 186, 191, 193, 211, 216, 217, 217, 222, 230, 256, 256, 337, 337, 362, 362, 364, 372, 383, 400], "ζ = 1": [51, 51, 64, 64, 68, 71, 71, 82, 83, 85, 87, 87, 88, 99, 99, 99, 109, 109, 123, 126, 126, 127, 134, 139, 139, 143, 145, 145, 154, 163, 165, 165, 167, 176, 179, 190, 190, 200, 207, 208, 214, 217, 217, 233, 258, 258, 337, 337, 362, 362, 367, 373, 379, 402]}}, "density_of_states": {"bin_width_cm-1": 25, "percent_of_modes": [0, 2, 11, 14, 11, 13, 11, 8, 8, 4, 3, 0, 0, 4, 7, 4, 0]}, "mean_frequency_cm-1": 172, "mean_frequency_by_element_cm-1": {"Ba": 74, "Nd": 108, "Co": 186, "S": 214}, "debye_temperature_of_the_mean_frequency_K": 330, "widest_gap_cm-1": 69, "branch_groups": [{"branches": 46, "range_cm-1": [0, 266], "kinetic_energy_percent": {"S": 50, "Nd": 26, "Ba": 13, "Co": 11}}, {"branches": 2, "range_cm-1": [335, 337], "kinetic_energy_percent": {"S": 81, "Co": 18}}, {"branches": 6, "range_cm-1": [360, 402], "kinetic_energy_percent": {"S": 86, "Co": 13}}], "zero_point_energy_meV_per_atom": 32.0, "vibrational_free_energy_meV_per_atom": {"50 K": 31, "100 K": 27, "200 K": 7, "298 K": -23, "600 K": -160, "1000 K": -400}, "vibrational_entropy_J_per_K_mol_atoms": {"50 K": 4.0, "100 K": 12.2, "200 K": 25.4, "298 K": 34.3, "600 K": 51.1, "1000 K": 63.7}, "isochoric_heat_capacity_J_per_K_mol_atoms": {"50 K": 7.9, "100 K": 15.8, "200 K": 21.5, "298 K": 23.2, "600 K": 24.5, "1000 K": 24.8}, "isochoric_specific_heat_at_298_K_J_per_g_K": 0.324, "mean_on_site_force_constant_N_per_m": {"Ba": 47, "Nd": 117, "Co": 151, "S": 103}, "rms_displacement_along_one_axis_at_298_K_Å": {"Ba": 0.109, "Nd": 0.084, "Co": 0.089, "S": 0.101}, "rms_displacement_along_one_axis_at_0_K_Å": {"Ba": 0.042, "Nd": 0.036, "Co": 0.044, "S": 0.055}, "rms_displacement_by_axis_at_298_K_Å": {"Ba": {"c": 0.108, "perpendicular to c": 0.109}, "Nd": {"c": 0.089, "perpendicular to c": 0.082}, "Co": {"c": 0.074, "perpendicular to c": 0.096}, "S": {"c": 0.099, "perpendicular to c": 0.102}}}, "ground_state": {"method": "r²SCAN", "program": "our DFT code", "energy_above_hull_meV_per_atom": 5, "magnetic_order_without_4f_moments": "antiferromagnetic"}, "notes_on_the_results": {"notes": ["The zone's boundary is listed only where a wave doubles the cell. The softest mode there has 68% of its kinetic energy on Nd and 22% on S, and moves the atoms mostly perpendicular to c. Nd moves furthest.", "The forces are those of its calculated antiferromagnetic order at 0 K.", "The remaining notes are on the crystal's structure and ground state.", "Without a U, the gap in r²SCAN of a compound with moments on an open d shell can be several times too narrow."]}, "run_times": {"this_property": ["Our DFT code, r²SCAN single point (18 atoms, 4×4×4 k-mesh, spin-polarised): 43 s on 4 vCPUs (AMD EPYC).", "Our DFT code, r²SCAN single point, 41 runs (spin-polarised): from 27 s (18 atoms, 4×4×4 k-mesh) to 2.1 min (36 atoms, 32 k-points) on 16 vCPUs, summing to 53 min.", "Our DFT code, PBEsol+U single point, 5 runs (18 atoms, spin-polarised): from 13 s (16 k-points, light settings) to 52 s (5×5×5 k-mesh) on 4 vCPUs (AMD EPYC), summing to 2.2 min.", "Our DFT code, PBEsol+U search for the lowest filling of the orbitals, 2 runs (18 atoms, 2×2×2 k-mesh, spin-polarised, light settings): 9 to 71 s each on 4 vCPUs (AMD EPYC).", "Our DFT code, PBEsol+U relaxation (18 atoms, 3×3×3 k-mesh, spin-polarised, 7 steps): 2.5 min on 4 vCPUs (AMD EPYC).", "Our DFT code, PBEsol+U single point with band energies, 2 runs (18 atoms, 5×5×5 k-mesh, spin-polarised): 27 s (bands at 18 k-points) and 35 s (bands at 42 k-points) on 16 vCPUs (AMD EPYC).", "Our DFT code, PBEsol+U single point with band energies (18 atoms, 5×5×5 k-mesh, bands at 5 k-points, spin-polarised): 57 s on 4 vCPUs (AMD EPYC).", "Our DFT code, PBEsol+U DFPT permittivity and Born charges with their ground state (18 atoms, 75 k-points, 144-point k-mesh for the field's response in a reduced basis, spin-polarised): 6.6 min on 16 vCPUs (AMD EPYC).", "phonopy, phonon spectrum and thermal properties from given force constants (18 atoms): 5 s on 4 vCPUs (Intel Xeon).", "phonopy, phonon density of states from given force constants (18 atoms): 3 s on 4 vCPUs (AMD EPYC).", "phonopy, phonon dispersion from given force constants (18 atoms): 1 s on 4 vCPUs (Intel Xeon).", "Together these used 17 vCPU-hours."]}}